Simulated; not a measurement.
{"subject": "A step of wet etching: the Si–F bond of Si(SiH₃)₃–F, attacked in water by water, with 3 further water molecules", "context": "The cluster is a free molecule that stands for one site of silicon after a halogen's etch, with no lattice to hold it. The etchant is met in rinses and every aqueous bath. Clusters and etchants are crossed systematically, so this needn't be a workable etch, and one step's rate isn't a film's etch rate.", "cluster_smiles": "[SiH3][Si:1]([SiH3])([SiH3])[F:2]", "etchant_smiles": "[OH2:3]", "numbered_atoms": "1 is the centre, 2 leaves it, and 3 or an atom like it attacks. Protons on N, O, S and halogens are free to move, so the names are of the starting forms.", "total_charge": 0, "method": {"search": "A learned potential (OrbMol-v2), with a correction for the solvent that we fitted to DFT, searched at random for the complexes, intermediates and saddles, with protons passing directly or by way of the other molecules. It kept only paths on which the named etchant breaks the named bond, though a water may bind the centre too, and which leave the cluster's other bonds whole. So an attack by another of the molecules, on another bond or on a capping group may be faster. Most of that search ran on a quicker network that we taught to copy the potential, which then refined the lowest. All structures are closed shells, so no path by way of radicals, or of the solid's own electrons and holes, was searched.", "structures_and_vibrations": "B3LYP-D4 in PySCF, in a C-PCM continuum of water with SMD's radii (but at least 2 Å for metals), then converged the lowest candidates, followed each saddle downhill to both its ends by relaxations in short steps, and gave the vibrations, by differences of its forces. Its basis is def2-SVP on H to F, and def2-TZVP on heavier atoms without the main groups' f functions, with diffuse functions on N, chalcogens and halogens. Every structure, vibration and energy here is from DFT or beyond. ", "energies": "Final energies are single points by PySCF, in the def2-TZVPD basis with density fitting, in SMD's continuum of water at 25 °C, with SMD18's radii for Br and I and at least 2 Å for each metal. Elements past Kr have def2's scalar-relativistic core potentials, and there is no other relativity, no spin–orbit coupling and no counterpoise correction. The second continuum is C-PCM, with 1.2 times the van der Waals radii (1.32 Å for H, and at least 2.4 Å for metals) and no surface tensions. The values in a vacuum are on the same structures. There most ions with two or more negative charges don't bind their last electrons, which only the basis holds in. CCSD(T) is a composite estimate of its basis limit in a vacuum, with ωB97M-V's solvation energy added: Hartree–Fock in quadruple zeta, MP2's correlation extrapolated from triple and quadruple zeta (both by PySCF), and Psi4's DLPNO-CCSD(T) less its local MP2 in triple zeta, with its normal cut-offs, but for a tight one on pairs and looser ones on triples. The bases are jun-cc-pV(n+d)Z for H, B to F and Al to Cl, cc-pwCVnZ for the d block, and aug-cc-pwCVnZ less its highest diffuse shell for the heavier p block, with core potentials from Cu on. The d block's outer cores and the heavier p block's d shells are correlated, and other cores are frozen. On 14 small reactions of ours, the local approximation was 0.014 eV (0.6% of their mean size) from canonical CCSD(T) on average, and at most 0.04 eV (3%), and bound every complex a little too weakly.", "charges_and_bond_orders": "Charges, Wiberg's bond orders (both in intrinsic atomic orbitals) and frontier levels are ωB97M-V's in SMD. Atoms are numbered by their lines in that point's own structure, and angles are in degrees.", "free_energies": "A free energy adds to each method's energy the zero-point and thermal terms of a rigid rotor and harmonic oscillator, with Grimme's free-rotor entropy for soft modes, at 1 mol/L. Each state is the lowest arrangement that was found for it, with no symmetry number or entropy of conformers, so values are for one bond. Changes of conformer and of hydrogen bonds, the moves of protons away from an intermediate's centre or within the reactants' and products' complexes, and a metal's uptake of water are all taken to be fast.", "barriers_and_rates": "The barrier is the largest rise in free energy along the path, from the separate reactants, their complex, or any intermediate that is reached before that rise's top. B3LYP-D4, with estimated thermal terms, judges which minima off the path are so reached. But where such a minimum seemed deep enough to raise the barrier, and its way in lay within about 30 kJ/mol of that top, ωB97M-V at 25 °C settles it for all methods. Every method's barrier is along the path that is lowest by ωB97M-V, which needn't be its own lowest. Rates are Eyring's, with no tunnelling or recrossing. The continuum is that of pure water at 25 °C at every temperature, which is a rough stand-in for a hot or concentrated bath, and its own entropy is counted in the energy. Bringing molecules together costs a gas's entropy here, so a barrier from the separate reactants probably grows too fast with temperature, by roughly 15 kJ/mol in 100 K, and these rates give no reliable activation energy."}, "known_errors": "These calculations missed their check against measurements, in every method. On 31 measured rates of molecules in water, ωB97M-V's barriers are 13 kJ/mol (17%) off on average, which is over a hundredfold in rate. It orders 49 of 53 clearly different pairs of molecules' rates rightly, but its differences are about as far off as the measured ones are large. Against 19 etch rates of Si, Ge and their compounds, each taken as one site's barrier, it's 27 kJ/mol (30%) off, and orders only 16 of 21 clear pairs rightly, so it doesn't predict selectivities. Its 22 activation energies are 30 kJ/mol (51%) too low on average. No molecule tested an oxidation, fluoride's attack on Si, or any bond of Si or Ge but Si–O, and nothing tested HfO₂, ZrO₂, a low-k film or any III–V compound but AlN. In our own tests, three new searches in place of the one, with an earlier and less thorough way of following them up, moved 102 barriers by 4 kJ/mol (6%) on average, 13 of them by over 10, and by at most 26. Converging and vibrating the structures again in a triple-zeta basis on every atom moved 21 smaller cases' barriers by 1.2 kJ/mol (1.4%) on average, and by at most 4. The forces leave out the grid's response. Adding it, on a finer grid, moved 34 structures' free energies by 0.3 kJ/mol on average (0.4% of a typical barrier), and by at most 3.", "separate_reactants": {"about": "The zero of every level is the cluster alone at 1 mol/L, and the etchant together with its waters at 13.8 mol/L, which is pure water's 55.3 shared among such clusters, each in the continuum.", "cluster": {"centre": "Si2", "centre's_charge": 0.55, "centre's_neighbours": [{"atoms": "Si2–F1", "group": "F, which leaves", "length_ang": 1.655, "bond_order": 0.59, "charge": -0.59, "hydrogen_bonds_accepted": 0}, {"atoms": "Si2–Si3", "group": "SiH₃", "length_ang": 2.353, "bond_order": 0.97, "charge": 0.38, "angle_from_the_leaving_atom": 108}, {"atoms": "Si2–Si4", "group": "SiH₃", "length_ang": 2.353, "bond_order": 0.97, "charge": 0.38, "angle_from_the_leaving_atom": 108}, {"atoms": "Si2–Si5", "group": "SiH₃", "length_ang": 2.353, "bond_order": 0.97, "charge": 0.38, "angle_from_the_leaving_atom": 108}], "highest_filled_eV": -9.659, "lowest_empty_eV": 0.557}, "etchant_with_its_waters": {"molecules": "4 H₂O", "highest_filled_eV": -11.552}}, "mechanism": "associative: the centre takes a new group, and the bond breaks afterwards", "lowest_path_found": [{"point": "the reactants' complex", "molecules": "Si₄H₉F + 4 H₂O", "free_energy_at_25_C_kJ_per_mol": {"ωB97M-V": 15.3, "PBE0-D3(BJ)": 19.6, "r²SCAN-D4": 18.2, "LC-ωPBE-D3(BJ)": 16.4, "CCSD(T)": 23.4, "ωB97M-V in C-PCM": 20.2}, "energy_without_thermal_terms_by_ωB97M-V_kJ_per_mol": -32.9, "centre": "Si2", "centre's_charge": 0.54, "centre's_neighbours": [{"atoms": "Si2–F5", "group": "F, which leaves", "length_ang": 1.673, "bond_order": 0.55, "charge": -0.61, "hydrogen_bonds_accepted": 0}, {"atoms": "Si2–Si1", "group": "SiH₃", "length_ang": 2.357, "bond_order": 0.97, "charge": 0.38, "angle_from_the_leaving_atom": 104}, {"atoms": "Si2–Si3", "group": "SiH₃", "length_ang": 2.354, "bond_order": 0.97, "charge": 0.39, "angle_from_the_leaving_atom": 104}, {"atoms": "Si2–Si4", "group": "SiH₃", "length_ang": 2.352, "bond_order": 0.97, "charge": 0.39, "angle_from_the_leaving_atom": 105}]}, {"point": "saddle 1", "what": "Between the two ends of its descents, Si2–O8 forms, H20 moves from O7 to O6 and H21 moves from O8 to O7.", "unstable_mode_per_cm": "369i", "that_mode_mostly_changes": ["O7–H20", "O6–H20"], "free_energy_at_25_C_kJ_per_mol": {"ωB97M-V": 71.8, "PBE0-D3(BJ)": 68.7, "r²SCAN-D4": 62.0, "LC-ωPBE-D3(BJ)": 68.3, "CCSD(T)": 92.7, "ωB97M-V in C-PCM": 83.1}, "energy_without_thermal_terms_by_ωB97M-V_kJ_per_mol": 23.2, "note": "By ωB97M-V, with the thermal terms, it lies under a neighbouring minimum, and so is no barrier from that side.", "centre": "Si2", "centre's_charge": 0.59, "centre's_neighbours": [{"atoms": "Si2–F5", "group": "F, which leaves", "length_ang": 1.845, "bond_order": 0.36, "charge": -0.69, "hydrogen_bonds_accepted": 0}, {"atoms": "Si2–Si1", "group": "SiH₃", "length_ang": 2.35, "bond_order": 0.95, "charge": 0.36, "angle_from_the_leaving_atom": 85}, {"atoms": "Si2–Si3", "group": "SiH₃", "length_ang": 2.351, "bond_order": 0.95, "charge": 0.36, "angle_from_the_leaving_atom": 87}, {"atoms": "Si2–Si4", "group": "SiH₃", "length_ang": 2.351, "bond_order": 0.95, "charge": 0.36, "angle_from_the_leaving_atom": 87}, {"atoms": "Si2–O8", "group": "OH", "length_ang": 1.882, "bond_order": 0.45, "charge": -0.85, "hydrogen_bonds_accepted": 2, "angle_from_the_leaving_atom": 177}], "other_changing_bonds": [{"atoms": "O6–H20", "length_ang": 1.151, "bond_order": 0.48}, {"atoms": "O7–H20", "length_ang": 1.278, "bond_order": 0.36}, {"atoms": "O7–H21", "length_ang": 1.024, "bond_order": 0.67}, {"atoms": "O8–H21", "length_ang": 1.564, "bond_order": 0.18}]}, {"point": "intermediate 1", "what": "an adduct", "molecules": "Si₄H₁₀OF⁻ + H₃O⁺ + 2 H₂O", "free_energy_at_25_C_kJ_per_mol": {"ωB97M-V": 73.1, "PBE0-D3(BJ)": 70.4, "r²SCAN-D4": 64.2, "LC-ωPBE-D3(BJ)": 70.5, "CCSD(T)": 93.4, "ωB97M-V in C-PCM": 84.9}, "energy_without_thermal_terms_by_ωB97M-V_kJ_per_mol": 21.4, "centre": "Si2", "centre's_charge": 0.6, "centre's_neighbours": [{"atoms": "Si2–F5", "group": "F, which leaves", "length_ang": 1.812, "bond_order": 0.38, "charge": -0.69, "hydrogen_bonds_accepted": 0}, {"atoms": "Si2–Si1", "group": "SiH₃", "length_ang": 2.351, "bond_order": 0.95, "charge": 0.36, "angle_from_the_leaving_atom": 86}, {"atoms": "Si2–Si3", "group": "SiH₃", "length_ang": 2.352, "bond_order": 0.95, "charge": 0.35, "angle_from_the_leaving_atom": 92}, {"atoms": "Si2–Si4", "group": "SiH₃", "length_ang": 2.352, "bond_order": 0.95, "charge": 0.35, "angle_from_the_leaving_atom": 92}, {"atoms": "Si2–O8", "group": "OH", "length_ang": 1.914, "bond_order": 0.42, "charge": -0.85, "hydrogen_bonds_accepted": 2, "angle_from_the_leaving_atom": 177}]}, {"point": "saddle 2", "what": "Between the two ends of its descents, Si2–F5 breaks, H22 moves from O7 to O9 and H26 moves from O9 to F5.", "unstable_mode_per_cm": "124i", "that_mode_mostly_changes": ["Si2–F5"], "free_energy_at_25_C_kJ_per_mol": {"ωB97M-V": 77.9, "PBE0-D3(BJ)": 73.5, "r²SCAN-D4": 66.7, "LC-ωPBE-D3(BJ)": 75.4, "CCSD(T)": 96.7, "ωB97M-V in C-PCM": 89.4}, "energy_without_thermal_terms_by_ωB97M-V_kJ_per_mol": 28.4, "centre": "Si2", "centre's_charge": 0.63, "centre's_neighbours": [{"atoms": "Si2–F5", "group": "F, which leaves", "length_ang": 2.128, "bond_order": 0.2, "charge": -0.68, "hydrogen_bonds_accepted": 1}, {"atoms": "Si2–Si1", "group": "SiH₃", "length_ang": 2.348, "bond_order": 0.94, "charge": 0.33, "angle_from_the_leaving_atom": 87}, {"atoms": "Si2–Si3", "group": "SiH₃", "length_ang": 2.346, "bond_order": 0.94, "charge": 0.37, "angle_from_the_leaving_atom": 80}, {"atoms": "Si2–Si4", "group": "SiH₃", "length_ang": 2.401, "bond_order": 0.88, "charge": 0.25, "angle_from_the_leaving_atom": 174}, {"atoms": "Si2–O6", "group": "OH", "length_ang": 1.707, "bond_order": 0.68, "charge": -0.86, "hydrogen_bonds_accepted": 1, "angle_from_the_leaving_atom": 81}], "other_changing_bonds": [{"atoms": "F5–H26", "length_ang": 1.507, "bond_order": 0.16}, {"atoms": "O7–H22", "length_ang": 1.094, "bond_order": 0.54}, {"atoms": "O9–H22", "length_ang": 1.365, "bond_order": 0.29}]}, {"point": "the products' complex", "molecules": "Si₄H₁₀O + HF + 3 H₂O", "free_energy_at_25_C_kJ_per_mol": {"ωB97M-V": 29.2, "PBE0-D3(BJ)": 18.5, "r²SCAN-D4": 20.3, "LC-ωPBE-D3(BJ)": 22.7, "CCSD(T)": 33.4, "ωB97M-V in C-PCM": 32.0}, "energy_without_thermal_terms_by_ωB97M-V_kJ_per_mol": -13.9, "centre": "Si2", "centre's_charge": 0.5, "centre's_neighbours": [{"atoms": "Si2–F5", "group": "FH, which leaves", "length_ang": 4.942, "bond_order": 0, "charge": -0.57, "hydrogen_bonds_accepted": 1}, {"atoms": "Si2–Si1", "group": "SiH₃", "length_ang": 2.354, "bond_order": 0.96, "charge": 0.37}, {"atoms": "Si2–Si3", "group": "SiH₃", "length_ang": 2.356, "bond_order": 0.95, "charge": 0.35}, {"atoms": "Si2–Si4", "group": "SiH₃", "length_ang": 2.349, "bond_order": 0.97, "charge": 0.39}, {"atoms": "Si2–O9", "group": "OH", "length_ang": 1.677, "bond_order": 0.74, "charge": -0.89, "hydrogen_bonds_accepted": 1}]}], "barrier": {"at_25_C_kJ_per_mol": {"ωB97M-V": 77.9, "PBE0-D3(BJ)": 73.5, "r²SCAN-D4": 66.7, "LC-ωPBE-D3(BJ)": 75.4, "CCSD(T)": 96.7, "ωB97M-V in C-PCM": 89.4}, "range_over_the_methods_kJ_per_mol": 30.0, "that_range_as_percent_of_ωB97M-V's_barrier": 39, "by_ωB97M-V_it_runs": "from the separate reactants to saddle 2", "its_parts_by_ωB97M-V_kJ_per_mol": {"energy_in_a_vacuum": 83.8, "the_continuum": -55.3, "zero_point_energy": 1.3, "thermal_enthalpy": -3.5, "minus_T_times_entropy": 51.7}, "the_same_rise_by_the_structures'_B3LYP-D4_kJ_per_mol": 81.1}, "rates": [{"celsius": 25, "barrier_by_ωB97M-V_kJ_per_mol": 77.9, "log10_of_the_rate_per_second_in_pure_water": {"ωB97M-V": -0.9, "PBE0-D3(BJ)": -0.1, "r²SCAN-D4": 1.1, "LC-ωPBE-D3(BJ)": -0.4, "CCSD(T)": -4.1, "ωB97M-V in C-PCM": -2.9}}, {"celsius": 80, "barrier_by_ωB97M-V_kJ_per_mol": 87.9, "log10_of_the_rate_per_second_in_pure_water": {"ωB97M-V": -0.1, "PBE0-D3(BJ)": 0.5, "r²SCAN-D4": 1.5, "LC-ωPBE-D3(BJ)": 0.2, "CCSD(T)": -2.9, "ωB97M-V in C-PCM": -1.8}}, {"celsius": 160, "barrier_by_ωB97M-V_kJ_per_mol": 102.6, "log10_of_the_rate_per_second_in_pure_water": {"ωB97M-V": 0.6, "PBE0-D3(BJ)": 1.1, "r²SCAN-D4": 1.9, "LC-ωPBE-D3(BJ)": 0.9, "CCSD(T)": -1.7, "ωB97M-V in C-PCM": -0.8}}], "net_reaction": {"about": "That bond's reaction with the neutral reagent, between separate molecules in the continuum with no explicit water, each at 1 mol/L but for water, which is pure. Against eight measured equilibria, ωB97M-V's net reactions are 28 kJ/mol (109%) too favourable for the four in which HF replaces a borate's OH, and 6 (47%) off on average for the rest. Against the NBS tables (Wagman et al., J. Phys. Chem. Ref. Data 11, Suppl. 2, 1982), ωB97M-V in SMD hydrates a lone HF 14 kJ/mol (43%) too weakly, and a water 4 kJ/mol (16%) too strongly, which by itself makes the side with HF too high.", "smiles": "F[Si]([SiH3])([SiH3])[SiH3] + O >> F + O[Si]([SiH3])([SiH3])[SiH3]", "free_energy_at_25_C_kJ_per_mol": {"ωB97M-V": 31.5, "PBE0-D3(BJ)": 28.7, "r²SCAN-D4": 32.1, "LC-ωPBE-D3(BJ)": 29.7, "CCSD(T)": 30.8, "ωB97M-V in C-PCM": 28.6}, "energy_without_thermal_terms_by_ωB97M-V_kJ_per_mol": 39.8}, "other_saddles_or_held_points": {"about": "These are the structures' own B3LYP-D4 energies, with no thermal terms, above the reactants' complex. None is on the paths above.", "list": [{"between": ["the products' complex", "an adduct"], "is_a_saddle": true, "energy_kJ_per_mol": 67.1, "changing_bonds_ang": ["Si–F 2.15", "F–H 1.49", "O–H 1.39", "O–H 1.08", "O–H 1.05", "O–H 1.46"]}, {"between": ["intermediate 1", "an adduct"], "is_a_saddle": true, "energy_kJ_per_mol": 70.2, "changing_bonds_ang": ["O–H 1.18", "O–H 1.24"]}, {"between": ["the reactants' complex", "the products' complex"], "is_a_saddle": true, "energy_kJ_per_mol": 72.4, "changing_bonds_ang": ["Si–Si 2.42", "Si–F 1.75", "Si–O 1.88", "F–H 1.83", "O–H 1.46", "O–H 1.05"]}]}, "starts_in_the_search": 9186, "series": ["Si–F, with H or SiH₃ on the centre, in which what changes is the number of SiH₃ groups on the centre", "Si(SiH₃)₃–F with each etchant"], "structures_ang": {"the separate cluster": ["F -0.665 1.652 -1.387", "Si -0.177 0.442 -0.370", "Si -0.262 -1.583 -1.567", "Si 2.020 0.928 0.317", "Si -1.659 0.408 1.457", "H 0.639 -1.534 -2.748", "H 0.185 -2.668 -0.656", "H -1.647 -1.870 -2.024", "H 2.937 0.975 -0.852", "H 2.462 -0.149 1.241", "H 2.073 2.232 1.028", "H -1.228 -0.676 2.378", "H -1.630 1.705 2.182", "H -3.047 0.138 1.001"], "the reactants' complex": ["Si -1.927 -0.721 0.412", "Si -0.046 -1.095 1.783", "Si 1.611 -2.417 0.761", "Si 0.754 0.841 2.854", "F -0.634 -2.051 3.023", "O -1.294 1.531 -3.126", "O 0.516 -0.518 -2.789", "O 1.004 0.463 -0.242", "O -0.306 2.735 -0.868", "H -3.110 -1.387 1.026", "H -1.729 -1.288 -0.946", "H -2.227 0.727 0.283", "H 1.823 -3.659 1.556", "H 1.202 -2.812 -0.612", "H 2.906 -1.692 0.677", "H 0.041 2.050 2.367", "H 2.210 1.022 2.619", "H 0.533 0.734 4.323", "H -0.751 2.376 -1.678", "H -2.193 1.190 -3.001", "H 0.746 -0.260 -1.864", "H -0.708 0.736 -3.072", "H 0.097 -1.387 -2.704", "H 1.946 0.670 -0.145", "H -1.022 2.875 -0.229", "H 0.559 1.339 -0.408"], "saddle 1": ["Si -2.011 -0.873 0.277", "Si 0.139 -0.831 1.224", "Si 1.668 -2.543 0.713", "Si 0.606 0.653 2.986", "F -0.571 -1.970 2.490", "O -0.828 1.806 -3.054", "O 0.531 -0.154 -2.625", "O 0.779 0.338 -0.104", "O -0.513 2.633 -0.647", "H -3.012 -0.353 1.253", "H -2.414 -2.276 -0.030", "H -2.187 -0.090 -0.978", "H 2.342 -3.064 1.938", "H 0.971 -3.709 0.093", "H 2.744 -2.135 -0.236", "H -0.655 1.227 3.543", "H 1.464 1.809 2.593", "H 1.290 -0.031 4.121", "H -0.778 2.244 -2.125", "H -0.194 0.854 -2.930", "H 0.658 -0.046 -1.615", "H -0.393 2.405 -3.685", "H 0.032 -0.977 -2.759", "H 1.705 0.596 0.025", "H -1.328 2.683 -0.124", "H -0.045 1.804 -0.342"], "intermediate 1": ["Si -2.022 -0.905 0.386", "Si 0.138 -0.882 1.315", "Si 1.722 -2.481 0.633", "Si 0.688 0.748 2.919", "F -0.525 -1.994 2.583", "O -0.948 1.775 -2.965", "O 0.416 -0.279 -2.623", "O 0.757 0.290 -0.065", "O -0.478 2.554 -0.645", "H -3.015 -0.408 1.383", "H -2.428 -2.302 0.056", "H -2.212 -0.097 -0.850", "H 1.942 -3.592 1.602", "H 1.307 -3.111 -0.656", "H 3.051 -1.853 0.374", "H -0.284 1.880 2.867", "H 2.030 1.344 2.651", "H 0.698 0.256 4.326", "H -0.809 2.197 -1.999", "H -0.390 0.870 -2.921", "H 0.575 -0.155 -1.635", "H -0.532 2.363 -3.620", "H -0.089 -1.103 -2.712", "H 1.694 0.526 0.022", "H -1.272 2.645 -0.095", "H -0.015 1.715 -0.330"], "saddle 2": ["Si 0.792 -0.333 1.811", "Si -0.081 -1.115 -0.224", "Si -1.331 -3.096 -0.098", "Si 1.975 -1.934 -1.156", "F -1.962 -0.333 0.392", "O -0.350 -0.024 -1.509", "O 0.045 3.207 0.660", "O 1.200 2.193 -1.352", "O -2.143 2.121 0.942", "H 1.895 0.641 1.576", "H 1.398 -1.500 2.517", "H -0.173 0.305 2.747", "H -0.502 -4.314 -0.336", "H -1.997 -3.277 1.222", "H -2.394 -3.086 -1.143", "H 2.637 -2.930 -0.258", "H 3.001 -0.875 -1.412", "H 1.788 -2.634 -2.465", "H 0.695 1.349 -1.495", "H -1.230 0.383 -1.442", "H -0.085 4.159 0.508", "H -0.936 2.732 0.762", "H 2.106 1.918 -1.139", "H 0.542 2.814 -0.167", "H -2.799 2.497 0.334", "H -2.091 1.131 0.724"], "the products' complex": ["Si 0.763 -0.411 -3.329", "Si 0.344 0.484 -1.191", "Si -1.954 0.280 -0.713", "Si 0.955 2.750 -1.126", "F -1.298 -2.536 2.359", "O -1.220 -0.298 3.226", "O 0.564 -2.820 0.386", "O 1.126 0.727 2.515", "O 1.265 -0.293 -0.024", "H -0.045 0.321 -4.341", "H 0.395 -1.851 -3.383", "H 2.201 -0.282 -3.688", "H -2.748 0.935 -1.788", "H -2.355 -1.150 -0.635", "H -2.293 0.929 0.583", "H 2.393 2.930 -1.460", "H 0.138 3.507 -2.112", "H 0.713 3.317 0.229", "H -1.916 0.243 2.817", "H -1.272 -1.568 2.721", "H -0.095 -2.782 1.114", "H 1.275 -3.390 0.716", "H -0.353 0.134 2.964", "H 1.113 1.693 2.434", "H 1.059 -1.260 0.133", "H 1.245 0.394 1.591"]}, "run_times": ["search by a learned potential (OrbMol-v2) plus a model of solvation (26 atoms): 784 s on 32 vCPUs (AMD EPYC).", "convergence of saddles, with the descents to their ends, by B3LYP-D4 in C-PCM water, in PySCF, 5 runs (26 atoms): 277 to 1,072 s each on 8 vCPUs (AMD EPYC).", "relaxation of the lowest candidates by B3LYP-D4 in C-PCM water, in PySCF, 3 runs (26 atoms): 361 to 428 s each on 8 vCPUs (AMD EPYC).", "vibrations by B3LYP-D4 in C-PCM water, in PySCF, 7 runs (14 to 26 atoms): 125 to 965 s each on 16 vCPUs (AMD EPYC, Intel Xeon).", "search by a learned potential (OrbMol-v2) plus a model of solvation, 3 runs (12 to 15 atoms): 19 to 287 s each on 16 vCPUs (AMD EPYC).", "relaxation of the lowest candidates by B3LYP-D4 in C-PCM water, in PySCF, 5 runs (2 to 15 atoms): 12 to 133 s each on 4 vCPUs (AMD EPYC).", "vibrations by B3LYP-D4 in C-PCM water, in PySCF, 3 runs (2 to 12 atoms): 7 to 235 s each on 4 vCPUs (AMD EPYC, Intel Xeon).", "search by a learned potential (OrbMol-v2) plus a model of solvation, 2 runs (2 to 3 atoms): 10 to 11 s each on 4 vCPUs (AMD EPYC).", "def2-TZVPD single points in PySCF, in four functionals in SMD water, and in ωB97M-V also in C-PCM and a vacuum, 10 runs (2 to 26 atoms): 11 to 1,241 s each on 4 vCPUs (AMD EPYC)."]}